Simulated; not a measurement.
{"material": "I4/mmm In(101) on P6₃/mmc MoTe₂(0001)", "family": "metals on semiconductors and insulators", "design": {"substrate": "MoTe2", "film": "In", "fit": 1}, "method": "One abrupt interface between two stoichiometric slabs in vacuum, at 0 K, with the film strained to the substrate. Indices are on the axes of each space group's standard setting. Each crystal was relaxed beforehand in r²SCAN+rVV10 in VASP. The learned potential PET-MAD ranked its faces and endings, and with D3 chose the arrangement, and but for magnetic metals and some other magnets set the film's thinning and inner displacements and each slab's far face, which DFT holds as they are. r²SCAN+rVV10 in our DFT code (PAW, 480 eV, dipole correction) relaxed up to 6 Å on each side of the interface, and the same atoms of each slab alone, for up to three pairs of endings. The values are those of the pair with the highest work of separation less the cost of its two cuts, which is the potential's less what the bare slabs gain in DFT. Band edges are those of the unstrained bulk crystals in HSE06, plus any spin–orbit shift from r²SCAN in VASP, lined up by the atoms' potentials in each slab's middle, and followed to the interface along any field there.", "check_against_measurements": {"summary": "The barriers were compared with published measurements on 249 pairs, whatever face was measured and with a pair's two barriers related by its measured gap, and were 0.45 eV off for electrons and 0.53 for holes (root mean square), with the largest misses on wide gaps. Their differences between two substrates under one metal beat predicting none, though for electrons only narrowly without the gaps of over 5 eV, but those between two metals on one substrate didn't: they were 0.44 eV off against 0.38, though 70% of those measured at 0.2 eV or more had the right sign. The works were compared with those of 62 pairs, mostly from liquid drops on ceramics or glass and then raised by 28% (the median by which the solid metals' calculated surface energies exceed their liquids' measured surface tensions), and were 0.76 J/m² too high on average, most of all on nitrides, SiC and diamond, and their differences were worse than predicting none (1.04 against 0.54 J/m²). The dipole is unchecked. Where two metals' barriers were calculated to differ by 0.65 eV or more, the measured difference was typically a third of that, so a ranking of metals is the calculation's, and may not hold in real contacts. The 25 electron barriers that were calculated at 0.6 eV or less, with 1.5 eV or more for holes, were 0.5 eV too low on average. About a fifth of the library was added after this comparison: most of its magnets, ordered alloys and semimetals, every crystal of over 24 atoms, and those with Pr, Nd or a noble gas. Eleven electron barriers with those metals, seven of them Cr's, were then 0.77 eV off, or 0.43 without Cr on BN, which was 2.2 eV too low. Three more were stopped unfinished.", "properties": {"electron barrier": {"bar": "missed, with an error in a change of substrate of 0.63 eV, against a bar of 0.40 and 1.31 for predicting no change", "least_change_taken_as_resolved": "0.65 eV"}, "hole barrier": {"bar": "missed, with an error in a change of substrate of 0.80 eV, against a bar of 0.40 and 1.71 for predicting no change", "least_change_taken_as_resolved": "0.8 eV"}}, "failed": {"a barrier's change between two metals on one substrate": "an error of 0.44 eV, against a bar of 0.40 and 0.38 for predicting no change", "work of separation": "an error in a change of 1.04 J/m², against a bar of 0.45 and 0.54 for predicting no change"}}, "warnings": ["Nothing tests how far the two crystals would react in time, or whether this interface could be grown. Other faces, endings or oxygen contents can give very different values."], "caution": "Some of these results are doubtful; see the notes after them.", "substrate": {"formula": "MoTe2", "space_group": "P6_3/mmc", "face": "(0001)", "cells_in_the_ending": 1, "outer_planes_before_relaxing": "Te, Mo at 1.8 Å", "on_the_relaxed_bare_face": "each element's outermost atom lies at a depth of 0.0 Å for Te and 1.8 Å for Mo", "hse06_gap_eV": 1.21, "r2scan_rvv10_gap_without_spin_orbit_coupling_eV": 0.9, "spin_orbit_coupling_included": true, "bare_ionisation_energy_eV": 5.14, "bare_electron_affinity_eV": 3.93}, "film": {"formula": "In", "space_group": "I4/mmm", "face": "(101)", "cells_in_the_ending": 1, "outer_planes_before_relaxing": "In, In at 2.7 Å", "note": "The lattice lengths are the unstrained crystal's, and the bare levels the strained film's.", "bare_work_function_eV": 3.88}, "fit": "13 cells of In(101) on 12 of MoTe₂(0001), with [35-3] along [1-100], in 130.7 Å² and 209 atoms; the film is strained by +3.0% and +2.4% in the plane and −4.6% along its normal", "values": {"electron_barrier_eV": 0.22, "hole_barrier_eV": 0.99, "work_of_separation_J_per_m2": 0.47, "shortest_distance_across_A": 3.35, "interface_dipole_eV": -0.28}, "standard_errors": {}, "definitions": {"electron_barrier_eV": "The substrate's conduction edge less the Fermi level.", "hole_barrier_eV": "The Fermi level less the substrate's valence edge.", "work_of_separation_J_per_m2": "The energy to part the interface into two relaxed slabs, with the film still strained.", "shortest_distance_across_A": "The shortest distance between an atom of the substrate and one of the film.", "interface_dipole_eV": "How far joining raises the film's levels against the substrate's, from where a common vacuum level puts them."}, "search": ["the learned potential PET-MAD, with D3's dispersion, relaxed 32 placings, and has a work of separation of 0.46 J/m² for this one", "MoTe₂ ends, before relaxing and in one cell of its face, in Te, Mo at 1.8 Å"], "other_endings": [], "bonding": "shortest distance across 3.35 Å (In–Te, the film's atom first); contacts within 1.17 times their covalent radii and 0.7 Å of both atoms' shortest: none", "structure": {"cell_A": [[0.0, 12.283, 0.0], [-10.637, -6.142, 0.0], [0.0, 0.0, 51.84]], "symbols": "Te Mo Te Te Mo Te Te Mo Te Te Mo Te Te Mo Te Te Mo Te Te Mo Te Te Mo Te Te Mo Te Te Mo Te Te Mo Te Te Mo Te Te Mo Te Te Mo Te Te Mo Te Te Mo Te Te Mo Te Te Mo Te Te Mo Te Te Mo Te Te Mo Te Te Mo Te Te Mo Te Te Mo Te Te Mo Te Te Mo Te Te Mo Te Te Mo Te Te Mo Te Te Mo Te Te Mo Te Te Mo Te Te Mo Te Te Mo Te Te Mo Te Te Mo Te Te Mo Te Te Mo Te Te Mo Te Te Mo Te Te Mo Te Te Mo Te Te Mo Te Te Mo Te Te Mo Te Te Mo Te Te Mo Te Te Mo Te In In In In In In In In In In In In In In In In In In In In In In In In In In In In In In In In In In In In In In In In In In In In In In In In In In In In In In In In In In In In In In In In In", "substrate_atoms": 144, "positions_from_the_learned_potential_A": [[-7.1, -2.05, 6.71], [-8.87, -1.02, 8.5], [-7.1, -2.05, 10.29], [-8.86, -1.02, 13.77], [-7.09, -2.05, 15.57], [-8.86, -1.02, 17.36], [-7.09, -2.05, 20.89], [-8.86, -1.02, 22.69], [-7.09, -2.05, 24.48], [-8.85, -1.02, 27.97], [-7.08, -2.05, 29.77], [-8.85, -1.02, 31.56], [-3.55, -2.05, 6.71], [-5.33, -1.02, 8.5], [-3.55, -2.05, 10.29], [-5.32, -1.02, 13.77], [-3.55, -2.05, 15.57], [-5.32, -1.02, 17.36], [-3.55, -2.05, 20.89], [-5.32, -1.02, 22.69], [-3.55, -2.05, 24.48], [-5.31, -1.02, 27.97], [-3.54, 10.24, 29.76], [-5.31, -1.02, 31.54], [-5.32, 1.02, 6.71], [-7.1, 2.05, 8.5], [-5.32, 1.02, 10.29], [-7.09, 2.05, 13.77], [-5.32, 1.02, 15.57], [-7.09, 2.05, 17.36], [-5.32, 1.02, 20.89], [-7.09, 2.05, 22.69], [-5.32, 1.02, 24.48], [-7.08, 2.05, 27.97], [-5.31, 1.03, 29.76], [-7.08, 2.05, 31.56], [-7.1, 4.09, 6.71], [-8.87, 5.12, 8.5], [-7.1, 4.09, 10.29], [-8.86, 5.12, 13.77], [-7.09, 4.09, 15.57], [-8.86, 5.12, 17.36], [-7.09, 4.09, 20.89], [-8.86, 5.12, 22.69], [-7.09, 4.09, 24.48], [-8.85, 5.12, 27.97], [-7.08, 4.1, 29.76], [-8.85, 5.12, 31.56], [-1.78, 1.02, 6.71], [-3.55, 2.05, 8.5], [-1.78, 1.02, 10.29], [-3.55, 2.05, 13.77], [-1.77, 1.02, 15.57], [-3.55, 2.05, 17.36], [-1.77, 1.02, 20.89], [-3.55, 2.05, 22.69], [-1.77, 1.02, 24.48], [-3.54, 2.05, 27.97], [-1.76, 1.03, 29.76], [-3.54, 2.05, 31.55], [-3.55, 4.09, 6.71], [-5.33, 5.12, 8.5], [-3.55, 4.09, 10.29], [-5.32, 5.12, 13.77], [-3.55, 4.09, 15.57], [-5.32, 5.12, 17.36], [-3.55, 4.09, 20.89], [-5.32, 5.12, 22.69], [-3.55, 4.09, 24.48], [-5.31, 5.12, 27.97], [-3.54, 4.1, 29.76], [-5.31, 5.12, 31.56], [-5.32, 7.17, 6.71], [-7.1, -4.09, 8.5], [-5.32, 7.16, 10.29], [-7.09, 8.19, 13.77], [-5.32, 7.17, 15.57], [-7.09, 8.19, 17.36], [-5.32, 7.17, 20.89], [-7.09, 8.19, 22.69], [-5.32, 7.17, 24.48], [-7.08, 8.19, 27.97], [-5.31, 7.16, 29.76], [-7.08, 8.19, 31.55], [-8.87, -5.12, 6.71], [-0.01, 2.05, 8.5], [-8.87, -5.12, 10.29], [0.0, 2.05, 13.77], [-8.86, -5.12, 15.57], [0.0, 2.05, 17.36], [-8.86, -5.12, 20.89], [0.0, 2.05, 22.69], [-8.86, -5.12, 24.48], [-10.63, -4.09, 27.97], [-8.85, 7.17, 29.76], [-10.62, -4.09, 31.56], [-0.0, 4.09, 6.71], [-1.78, 5.12, 8.5], [-0.01, 4.09, 10.29], [-1.77, 5.12, 13.77], [0.0, 4.09, 15.57], [-1.77, 5.12, 17.36], [0.0, 4.09, 20.89], [-1.77, 5.12, 22.69], [0.0, 4.09, 24.48], [-1.76, 5.12, 27.97], [-10.63, -2.04, 29.77], [-1.76, 5.12, 31.56], [-1.78, 7.17, 6.71], [-3.55, 8.19, 8.5], [-1.78, 7.16, 10.29], [-3.55, 8.19, 13.77], [-1.77, 7.17, 15.57], [-3.55, 8.19, 17.36], [-1.77, 7.17, 20.89], [-3.55, 8.19, 22.69], [-1.77, 7.17, 24.48], [-3.54, 8.19, 27.97], [-1.76, 7.17, 29.77], [-3.53, 8.19, 31.55], [-8.87, 1.02, 6.71], [-0.01, 8.19, 8.5], [-8.87, 1.02, 10.29], [-10.64, 2.05, 13.77], [-8.86, 1.02, 15.57], [-10.64, 2.05, 17.36], [-8.86, 1.02, 20.89], [-10.64, 2.05, 22.69], [-8.86, 1.02, 24.48], [-10.63, 2.05, 27.97], [-8.85, 1.03, 29.77], [-10.62, 2.05, 31.56], [-0.0, 10.24, 6.71], [-1.78, -1.02, 8.5], [-0.01, 10.24, 10.29], [-1.77, 11.26, 13.77], [0.0, 10.24, 15.57], [-1.77, 11.26, 17.36], [0.0, 10.24, 20.89], [-1.77, 11.26, 22.69], [0.0, 10.24, 24.48], [-1.76, 11.26, 27.97], [-10.62, 4.1, 29.76], [-1.76, 11.26, 31.55], [-1.66, 4.83, 45.13], [-1.13, 2.92, 42.5], [-10.42, -1.81, 39.98], [-1.7, 4.8, 37.45], [-3.56, 5.33, 34.8], [-9.02, -0.37, 45.13], [-8.49, -2.28, 42.5], [-7.15, -0.87, 39.98], [-9.06, -0.48, 37.45], [-0.3, 6.14, 34.82], [-5.75, 0.58, 45.13], [-5.22, -1.33, 42.5], [-3.87, 0.08, 39.98], [-5.81, 0.52, 37.46], [-7.69, 0.93, 34.82], [-2.48, 1.52, 45.13], [-1.95, -0.39, 42.5], [-0.6, 1.02, 39.98], [-2.55, 1.5, 37.47], [-4.4, 1.93, 34.85], [-9.84, -3.68, 45.13], [-9.31, 6.7, 42.5], [-7.97, -4.18, 39.98], [-9.93, -3.76, 37.44], [-1.2, 2.87, 34.82], [-6.57, -2.73, 45.13], [-6.04, 7.64, 42.5], [-4.69, 9.05, 39.98], [-6.63, -2.82, 37.46], [-8.56, -2.39, 34.83], [-3.3, -1.79, 45.13], [-2.77, 8.59, 42.5], [-1.42, 10.0, 39.98], [-3.33, -1.82, 37.47], [-5.27, -1.38, 34.85], [-0.02, 11.44, 45.13], [-10.13, 3.39, 42.5], [-8.78, 4.8, 39.98], [-0.07, 11.37, 37.45], [-2.0, -0.44, 34.85], [-7.39, 6.24, 45.13], [-6.86, 4.33, 42.5], [-5.51, 5.74, 39.98], [-7.45, 6.17, 37.43], [-9.4, 6.59, 34.81], [-4.11, 7.19, 45.13], [-3.58, 5.28, 42.5], [-2.24, 6.69, 39.98], [-4.14, 7.17, 37.46], [-6.1, 7.61, 34.84], [-0.84, 8.13, 45.13], [-0.31, 6.22, 42.5], [-9.6, 1.49, 39.98], [-0.84, 8.06, 37.45], [-2.8, 8.59, 34.85], [-8.21, 2.94, 45.13], [-7.68, 1.03, 42.5], [-6.33, 2.44, 39.98], [-8.22, 2.86, 37.44], [-10.16, 3.28, 34.82], [-4.93, 3.88, 45.13], [-4.4, 1.97, 42.5], [-3.06, 3.38, 39.98], [-4.95, 3.88, 37.44], [-6.83, 4.25, 34.82]], "relaxed_positions_A": [[-7.1, -2.05, 6.71], [-8.87, -1.02, 8.5], [-7.1, -2.05, 10.29], [-8.86, -1.02, 13.77], [-7.09, -2.05, 15.57], [-8.86, -1.02, 17.36], [-7.09, -2.05, 20.89], [-8.86, -1.02, 22.69], [-7.09, -2.05, 24.48], [-8.85, -1.02, 27.96], [-7.08, -2.05, 29.75], [-8.85, -1.02, 31.55], [-3.55, -2.05, 6.71], [-5.33, -1.02, 8.5], [-3.55, -2.05, 10.29], [-5.32, -1.02, 13.77], [-3.55, -2.05, 15.57], [-5.32, -1.02, 17.36], [-3.55, -2.05, 20.89], [-5.32, -1.02, 22.69], [-3.55, -2.05, 24.48], [-5.31, -1.02, 27.96], [-3.53, 10.24, 29.75], [-5.31, -1.02, 31.53], [-5.32, 1.02, 6.71], [-7.1, 2.05, 8.5], [-5.32, 1.02, 10.29], [-7.09, 2.05, 13.77], [-5.32, 1.02, 15.57], [-7.09, 2.05, 17.36], [-5.32, 1.02, 20.89], [-7.09, 2.05, 22.69], [-5.32, 1.02, 24.48], [-7.08, 2.05, 27.95], [-5.31, 1.03, 29.75], [-7.08, 2.05, 31.54], [-7.1, 4.09, 6.71], [-8.87, 5.12, 8.5], [-7.1, 4.09, 10.29], [-8.86, 5.12, 13.77], [-7.09, 4.09, 15.57], [-8.86, 5.12, 17.36], [-7.09, 4.09, 20.89], [-8.86, 5.12, 22.69], [-7.09, 4.09, 24.48], [-8.85, 5.12, 27.95], [-7.08, 4.1, 29.74], [-8.85, 5.12, 31.54], [-1.78, 1.02, 6.71], [-3.55, 2.05, 8.5], [-1.78, 1.02, 10.29], [-3.55, 2.05, 13.77], [-1.77, 1.02, 15.57], [-3.55, 2.05, 17.36], [-1.77, 1.02, 20.89], [-3.55, 2.05, 22.69], [-1.77, 1.02, 24.48], [-3.53, 2.05, 27.96], [-1.76, 1.03, 29.75], [-3.53, 2.05, 31.54], [-3.55, 4.09, 6.71], [-5.33, 5.12, 8.5], [-3.55, 4.09, 10.29], [-5.32, 5.12, 13.77], [-3.55, 4.09, 15.57], [-5.32, 5.12, 17.36], [-3.55, 4.09, 20.89], [-5.32, 5.12, 22.69], [-3.55, 4.09, 24.48], [-5.31, 5.12, 27.95], [-3.54, 4.1, 29.75], [-5.31, 5.12, 31.54], [-5.32, 7.17, 6.71], [-7.1, -4.09, 8.5], [-5.32, 7.16, 10.29], [-7.09, 8.19, 13.77], [-5.32, 7.17, 15.57], [-7.09, 8.19, 17.36], [-5.32, 7.17, 20.89], [-7.09, 8.19, 22.69], [-5.32, 7.17, 24.48], [-7.08, 8.19, 27.95], [-5.31, 7.16, 29.75], [-7.08, 8.19, 31.54], [-8.87, -5.12, 6.71], [-0.01, 2.05, 8.5], [-8.87, -5.12, 10.29], [0.0, 2.05, 13.77], [-8.86, -5.12, 15.57], [0.0, 2.05, 17.36], [-8.86, -5.12, 20.89], [0.0, 2.05, 22.69], [-8.86, -5.12, 24.48], [-10.63, -4.09, 27.96], [-8.85, 7.17, 29.75], [-10.62, -4.09, 31.55], [-0.0, 4.09, 6.71], [-1.78, 5.12, 8.5], [-0.01, 4.09, 10.29], [-1.77, 5.12, 13.77], [0.0, 4.09, 15.57], [-1.77, 5.12, 17.36], [0.0, 4.09, 20.89], [-1.77, 5.12, 22.69], [0.0, 4.09, 24.48], [-1.76, 5.12, 27.96], [-10.63, -2.04, 29.75], [-1.76, 5.12, 31.55], [-1.78, 7.17, 6.71], [-3.55, 8.19, 8.5], [-1.78, 7.16, 10.29], [-3.55, 8.19, 13.77], [-1.77, 7.17, 15.57], [-3.55, 8.19, 17.36], [-1.77, 7.17, 20.89], [-3.55, 8.19, 22.69], [-1.77, 7.17, 24.48], [-3.54, 8.19, 27.96], [-1.76, 7.17, 29.75], [-3.54, 8.19, 31.54], [-8.87, 1.02, 6.71], [-0.01, 8.19, 8.5], [-8.87, 1.02, 10.29], [-10.64, 2.05, 13.77], [-8.86, 1.02, 15.57], [-10.64, 2.05, 17.36], [-8.86, 1.02, 20.89], [-10.64, 2.05, 22.69], [-8.86, 1.02, 24.48], [-10.63, 2.05, 27.96], [-8.85, 1.03, 29.75], [-10.62, 2.05, 31.55], [-0.0, 10.24, 6.71], [-1.78, -1.02, 8.5], [-0.01, 10.24, 10.29], [-1.77, 11.26, 13.77], [0.0, 10.24, 15.57], [-1.77, 11.26, 17.36], [0.0, 10.24, 20.89], [-1.77, 11.26, 22.69], [0.0, 10.24, 24.48], [-1.76, 11.26, 27.96], [-10.62, 4.1, 29.75], [-1.76, 11.26, 31.54], [-1.76, 4.62, 45.17], [-1.23, 2.71, 42.53], [-10.52, -2.02, 40.01], [-1.69, 4.78, 37.48], [-3.6, 5.31, 34.85], [-9.12, -0.58, 45.17], [-8.59, -2.49, 42.53], [-7.24, -1.08, 40.01], [-9.05, -0.49, 37.48], [-0.32, 6.2, 34.83], [-5.85, 0.37, 45.17], [-5.32, -1.54, 42.53], [-3.97, -0.13, 40.01], [-5.8, 0.48, 37.49], [-7.68, 0.92, 34.84], [-2.57, 1.31, 45.17], [-2.04, -0.6, 42.53], [-0.7, 0.81, 40.01], [-2.58, 1.48, 37.49], [-4.46, 1.97, 34.86], [-9.94, -3.88, 45.17], [-9.41, 6.49, 42.53], [-8.06, -4.38, 40.01], [-9.95, -3.78, 37.49], [-1.22, 2.93, 34.84], [-6.67, -2.94, 45.17], [-6.14, 7.44, 42.53], [-4.79, 8.84, 40.01], [-6.63, -2.85, 37.5], [-8.58, -2.37, 34.85], [-3.39, -1.99, 45.17], [-2.86, 8.38, 42.53], [-1.52, 9.79, 40.01], [-3.33, -1.85, 37.5], [-5.26, -1.41, 34.86], [-0.12, 11.23, 45.17], [-10.23, 3.18, 42.53], [-8.88, 4.59, 40.01], [-0.08, 11.36, 37.48], [-2.0, -0.36, 34.86], [-7.48, 6.04, 45.17], [-6.95, 4.13, 42.53], [-5.61, 5.54, 40.01], [-7.45, 6.16, 37.48], [-9.38, 6.67, 34.86], [-4.21, 6.98, 45.17], [-3.68, 5.07, 42.53], [-2.33, 6.48, 40.01], [-4.1, 7.16, 37.48], [-6.05, 7.6, 34.86], [-0.94, 7.93, 45.17], [-0.41, 6.02, 42.53], [-9.7, 1.29, 40.01], [-0.8, 8.07, 37.48], [-2.7, 8.62, 34.85], [-8.3, 2.73, 45.17], [-7.77, 0.82, 42.53], [-6.42, 2.23, 40.01], [-8.2, 2.84, 37.48], [-10.07, 3.36, 34.84], [-5.03, 3.68, 45.17], [-4.5, 1.77, 42.53], [-3.15, 3.18, 40.01], [-4.97, 3.86, 37.48], [-6.86, 4.31, 34.85]], "largest_force_eV_per_A": 0.034}, "notes_on_the_results": {"known_limit": "Against measurements of liquid metals on crystals with a gap, this method's works of separation did worse than predicting no change. They are those of ideal, clean faces, and can be many times the measured ones, above all on diamond, SiC and nitrides. ", "warnings": ["The calculated cell of In differs in shape from its measured one by over 5%, so the fit and the strains may not be the real crystal's."]}, "run_times": ["structure search with the learned potential PET-MAD and D3 (209 atoms): 174 s on 16 vCPUs (AMD EPYC).", "r²SCAN+rVV10 potentials and edges of a bulk crystal in our DFT code (6 atoms): 4 s on 16 vCPUs (AMD EPYC).", "HSE06 band edges of a bulk crystal in our DFT code (6 atoms): 31 s on 16 vCPUs (Intel Xeon).", "r²SCAN+rVV10 relaxation of a slab in our DFT code, 3 runs (65 to 209 atoms): 27 to 572 s each on 16 vCPUs (AMD EPYC).", "r²SCAN+rVV10 single point of a slab in our DFT code, 3 runs (65 to 209 atoms): 19 to 325 s each on 16 vCPUs (AMD EPYC)."]}